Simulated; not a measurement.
{"formula": "Sc3CuSi3", "space_group": "C2/m", "property": "optical response and colour of a metal", "method": {"name": "r²SCAN", "program": "dft", "known_error": "In our tests on 21 metals, its reflectance near 633 nm missed the measured one by 4 percentage points in the median, but by 19 to 28 in copper, TiN and AuAl₂, and in an earlier test by 38 in VN."}, "notes": ["The spectrum is that of independent particles, without local fields or spin–orbit coupling. The free electrons' damping isn't calculated, but taken as 0.1 eV. The transitions between bands are smeared by 0.1 eV, and their lifetimes, which would smooth peaks and dips, are left out.", "A reflectance is a flat surface's at normal incidence, and the colour is that of its mirror reflection in daylight. They and ε are means over polarisations. The film is free-standing and has that mean ε, and the sunlight is AM1.5G. The sphere is far smaller than the wavelength, and a value for a range is a mean over photon energy.", "The lowest plasmon is taken as the first energy at which ε₁ rises through zero with an ε₂ under 2, or under 5 if that zero is sharp. The strongest peak of energy loss can lie far higher. Over 8 eV ε₁ often grazes zero, so the plasmon can be many eV wide, and another zero could have counted. Its energy hasn't been tested against measurement."], "structure": {"cell": {"a": 9.844, "b": 4, "c": 12.867, "beta": 110.26}, "sites": [["Sc", "4i", 0.0279, 0, 0.3785], ["Sc", "4i", 0.1026, 0, 0.9233], ["Sc", "4i", 0.2413, 0, 0.2229], ["Cu", "4i", 0.2582, 0, 0.6015], ["Si", "4i", 0.3699, 0, 0.4528], ["Si", "4i", 0.3834, 0, 0.9241], ["Si", "4i", 0.4673, 0, 0.7679]], "relaxed_in": "r²SCAN", "starting_structure": "a calculated one from the Alexandria database"}, "values": {"unscreened_plasma_energy_of_free_electrons_eV": 2.08, "least_unscreened_plasma_energy_over_polarisations_eV": 1.66, "polarisation_of_plasmon_and_onset": "in the direction in which the crystal conducts best", "lowest_plasmon_eV": 16.12, "interband_onset_eV": null, "reflectance_percent": {"450 nm": 48, "550 nm": 47, "633 nm": 46, "650 nm": 46}, "permittivity_at_633_nm": {"ε1": 7.9, "ε2": 17}, "interband_ε2": {"0.5 eV": 75, "0.75 eV": 49, "1 eV": 23, "1.25 eV": 18, "1.5 eV": 14, "2 eV": 18, "3 eV": 13, "5 eV": 10}, "colour_CIELAB": {"L*": 75, "a*": -1, "b*": 0, "C*": 1}, "sunlight_absorbed_by_an_opaque_piece_percent": 49, "daylight_through_a_10_nm_film_percent": 26, "width_of_hyperbolic_range_eV": 0.0, "absorption_of_a_small_sphere_in_water_um2_per_um3": {"400 to 700 nm": 14, "700 to 1350 nm": 7.0}, "mean_interband_ε2_from_800_to_2500_nm": 32}, "ground_state": {"method": "r²SCAN", "program": "dft", "energy_above_hull_meV_per_atom": 13, "magnetic_order": "none"}, "notes_on_the_results": {"notes": ["The free electrons' plasma energy is 2.08 eV (2.6 at 6° from c, 1.9 nearly perpendicular to the bc plane and 1.7 along b). The plasmon is given for light polarised in the direction in which the crystal conducts best. That polarisation's ε₁ first rises through zero at 1.49 eV, but with an ε₂ of 13 that is too damped to count as a plasmon. The lowest zero that is sharp, or has little loss, is the plasmon at 16.12 eV.", "Up to 8 eV, the mean ε₂ of the transitions between bands has a local peak of 18 at 2.4 eV. For light polarised in the direction in which the crystal conducts best, the ε₂ of the transitions between bands is already over 1 at 0.3 eV, the lowest energy that is looked at, so no onset is given. A clear window, in which it stays under 1 just above the plasmon, is looked for only where the plasmon lies under 5 eV.", "At 633 nm, depending on the polarisation, the reflectance runs from 44 to 49%, a contrast of 4 points by the unrounded values.", "The absorption of a small sphere of it in water has no strong, clear peak between 0.5 and 5 eV, but rises to 45 μm² per μm³ by 5 eV. The sphere's plasmon needs ε₁ near −3.5 and a small ε₂.", "From 0.3 eV, the lowest energy that is looked at, to 1.51 eV, ε₁ is negative for one polarisation and positive for another, and that is the widest of several such stretches. But to count as hyperbolic it has to be larger in size than ε₂ in both, and no such range is 0.05 eV wide. Within that stretch it comes nearest at 1.12 eV, where ε is −16 + 17i at 35° from c and 10 + 22i along b."]}, "run_times": {"this_property": ["r²SCAN single point with independent-particle optics (14 atoms, 288 k-points, 144-point k-mesh for the optics, 167 bands, k·p interpolation between the k-points): 51 s on 16 vCPUs (AMD EPYC)."]}}